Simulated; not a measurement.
{"formula": "Sb2F7", "space_group": "P2_1/m", "property": "surface energy and band edges", "of": {"face": "(0 1 1)", "termination": "2 F, with F at 0.44 Å beneath it as cut"}, "method": {"name": "r²SCAN+rVV10 on a slab, with HSE06 for the band edges that are marked so", "program": "dft", "known_error": "In our tests on ten faces, ionisation energies were on average 0.4 eV off in HSE06 and 0.8 in r²SCAN, and up to 1.1 and 1.7 too low (MgO), and seven faces' affinities 0.3 and 0.4 eV off on average, and up to 0.9 and 1.2; the surface energy is untested."}, "notes": ["The band edges are the crystal's own, and leave out the face's states in the gap.", "Layers, chains or molecules can stay where the learned potential left them, with forces under the limit, so the outer atoms' moves are unsure.", "The cut breaks 2.8 Sb–F (2.04 Å) bonds per nm², besides 5.7 Sb–F (2.76 Å) contacts, for the two new faces together.", "The slab is bare and stoichiometric. A learned potential (PET-OMat) chose its cut and starting positions, from which r²SCAN+rVV10 relaxed it, with its middle held. A reconstruction may have been missed.", "The values leave out spin–orbit coupling.", "The remaining notes are on the crystal's structure and ground state.", "The gap of a halide in r²SCAN+rVV10 is typically 25 to 35% too narrow, by our tests."], "caution": "Some of these results are doubtful; see the notes after them.", "values": {"surface_energy_J_per_m2": 0.36, "ionisation_energy_eV": 8.61, "electron_affinity_eV": 4.13, "ionisation_energy_hse06_eV": 9.18, "electron_affinity_hse06_eV": 3.84, "gap_at_face_eV": 3.97, "filled_surface_states_above_valence_top_eV": 0.32, "empty_surface_states_below_conduction_bottom_eV": 0.18, "tensile_surface_stress_averaged_over_directions_N_per_m": 0.0, "outer_atoms_move_out_from_slab_middle_A": {"F": {"least": 0.03, "greatest": 0.14}}}, "structure": {"cell": {"a": 4.664, "b": 10.726, "c": 10.687, "beta": 95.44}, "sites": [["Sb", "2e", 0.0788, 0.25, 0.4776], ["Sb", "2e", 0.6478, 0.25, 0.0795], ["Sb", "4f", 0.3055, 0.5608, 0.2274], ["F", "2e", 0.3424, 0.25, 0.624], ["F", "2e", 0.3667, 0.25, 0.935], ["F", "2e", 0.8087, 0.25, 0.3344], ["F", "2e", 0.8511, 0.25, 0.7868], ["F", "4f", 0.0905, 0.0091, 0.7829], ["F", "4f", 0.1367, 0.6246, 0.4476], ["F", "4f", 0.2434, 0.5803, 0.0414], ["F", "4f", 0.2955, 0.1241, 0.4062], ["F", "4f", 0.367, 0.129, 0.1512]], "relaxed_in": "r²SCAN+rVV10", "starting_structure": "a calculated one from the Materials Project", "slab": {"atoms": 108, "thickness_A": 22.7, "surface_cell": {"a": 4.66, "b": 15.14, "gamma": 93.8}}}, "ground_state": {"method": "r²SCAN+rVV10", "program": "dft", "energy_above_hull_meV_per_atom": 0, "magnetic_order": "none"}, "notes_on_the_results": {"notes": ["Relaxing moves F atoms by up to 1.4 Å, so the values are of a face that has rearranged, and may no longer end as it was cut.", "Another cut of this face gives 0.27 J/m²."]}, "run_times": {"this_property": ["The learned potential PET-OMat, first guess at the structure, which DFT may not use (36 atoms): 20 s on 4 vCPUs (AMD EPYC).", "The learned potential PET-OMat, screening and relaxations of candidate slabs, 4 runs: from 2.4 min (at most 128 atoms, 1 face) to 22 min (at most 128 atoms, 12 faces) on 16 vCPUs (AMD EPYC), summing to 38 min.", "r²SCAN+rVV10 relaxation in a fixed cell, 8 runs (cell with vacuum): from 30 s (36 atoms, 8 k-points, 9 steps) to 2.4 min (108 atoms, 8 k-points, 11 steps) on 16 vCPUs (AMD EPYC), summing to 12 min.", "r²SCAN+rVV10 single point, 15 runs: from 10 s (36 atoms, 30 k-points) to 75 s (180 atoms, 4 k-points, cell with vacuum) on 16 vCPUs (AMD EPYC), summing to 7.1 min.", "r²SCAN+rVV10 single point with band energies, 5 runs: from 9 s (36 atoms, 20 k-points, bands at 1 k-point) to 3.1 min (180 atoms, 4 k-points, bands at 12 k-points, cell with vacuum) on 16 vCPUs (AMD EPYC), summing to 8.4 min.", "r²SCAN+rVV10 single point with band energies (36 atoms, 12 k-points, bands at 1 k-point): 10 s on 4 vCPUs (AMD EPYC).", "HSE06 single point (36 atoms, 12 k-points): 26 s on 16 vCPUs (AMD EPYC).", "HSE06 single point, 4 runs (cell with vacuum): from 40 s (36 atoms, 6 k-points) to 2.4 min (108 atoms, 2 k-points) on 16 vCPUs (AMD EPYC), summing to 6.2 min.", "Together these used 19 vCPU-hours.", "These runs were for 4 cuts of its faces together."]}}